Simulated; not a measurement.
{"formula": "PdH6C4O4", "space_group": "P2_1/m", "property": "large polarons", "method": {"name": "r²SCAN+rVV10, by Fröhlich's model and Feynman's solution of it, from the band masses, the Born charges and the vibrations at Γ, with the response to a field in r²SCAN", "program": "dft", "known_error": "In our tests on six simple semiconductors and halides, the electrons' coupling lay within 20% of the value that follows from measurements in five (listed by Devreese, arXiv:cond-mat/0004497) and was half of it in CuCl (whose measured phonon we took from memory), and holes, edges of d or f bands and compounds of Pb, Bi or Po weren't tested."}, "caution": "The crystal's structure or ground state is in some doubt; see the notes after the results.", "values": {"electron_frohlich_coupling": null, "electron_polaron_binding_meV": null, "electron_polaron_mass_m_e": null, "hole_frohlich_coupling": null, "hole_polaron_binding_meV": null, "hole_polaron_mass_m_e": null, "mean_longitudinal_polar_phonon_meV": null}, "structure": {"cell": {"a": 7.353, "b": 5.775, "c": 7.705, "beta": 97.21}, "sites": [["Pd", "2a", 0, 0, 0], ["H", "2e", 0.3534, 0.25, 0.5805], ["H", "2e", 0.543, 0.25, 0.3552], ["H", "4f", 0.1707, 0.0954, 0.46], ["H", "4f", 0.3989, 0.5965, 0.8287], ["C", "2e", 0.1132, 0.25, 0.7005], ["C", "2e", 0.2057, 0.25, 0.5377], ["C", "2e", 0.3344, 0.25, 0.1377], ["C", "2e", 0.5327, 0.25, 0.2124], ["O", "4f", 0.0814, 0.0539, 0.7634], ["O", "4f", 0.2595, 0.0538, 0.1099]], "relaxed_in": "r²SCAN+rVV10", "starting_structure": "a measured one from the Crystallography Open Database"}, "ground_state": {"method": "r²SCAN+rVV10", "program": "dft", "energy_above_hull_meV_per_atom": 184, "magnetic_order": "none"}, "notes_on_the_results": {"notes": ["A vibration at Γ is imaginary, at 107i cm⁻¹, so the crystal would distort. That vibration's kinetic energy is 98% H. The model can't be solved with that vibration. ε∞, which doesn't depend on the vibrations, is 2.78.", "The remaining notes are on the crystal's structure and ground state.", "Its volume ends 6% smaller than in the measured structure from which it began. The calculation leaves out thermal and zero-point expansion.", "In our tests on compounds of Rh, Ir, Pd, Pt or Au with oxygen or a halogen, so narrow a gap in r²SCAN+rVV10 was typically 45 to 65% narrower than HSE06's, which may itself be too wide."]}, "run_times": {"this_property": ["r²SCAN+rVV10 finite-difference Γ-point phonons with their ground state (30 atoms, 72 k-points): 4.2 min on 16 vCPUs (AMD EPYC).", "r²SCAN DFPT permittivity and Born charges with their ground state (30 atoms, 72 k-points, further k-points of its own for the field's response): 85 s on 16 vCPUs (AMD EPYC).", "r²SCAN+rVV10 single point with band energies, 4 runs (30 atoms, 72 k-points): from 7 s (bands at 10 k-points) to 13 s (bands at 105 k-points) on 16 vCPUs, summing to 41 s.", "Together these used 1.7 vCPU-hours."]}}